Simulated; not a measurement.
{"formula": "TiV6Mo2", "space_group": "C2/m", "property": "electric field gradients and quadrupole couplings", "method": {"name": "r²SCAN", "program": "dft", "known_error": "In our tests on 74 crystals, none a known magnet or with a U, 83 quadrupole couplings lay typically 10% from the measured ones, but small ones can be far off, and in four salts with nearly degenerate d orbitals Fe's Mössbauer splittings were mostly 1.6 to 3 times too large."}, "notes": ["The gradients are for atoms at rest. Vzz is the tensor's principal value of largest size. A coupling is the size of eQVzz/h, for the isotope's tabulated quadrupole moment Q (Stone, IAEA, INDC(NDS)-0833, 2021). A site's number counts its element's sites in the structure's order.", "The gradients are those of the magnetic state, whose order, uneven filling of the orbitals or slight distortion can give a site a gradient or an asymmetry that the structure's symmetry forbids. Where it makes a site's atoms differ, the largest is given. An NQR line leaves out the hyperfine field of that order, which would split it."], "caution": "Some of these results are doubtful; see the notes after them.", "structure": {"cell": {"a": 9.647, "b": 3.048, "c": 9.185, "beta": 108.82}, "sites": [["Ti", "2a", 0, 0, 0], ["V", "4i", 0.0072, 0, 0.3376], ["V", "4i", 0.3264, 0, 0.1189], ["V", "4i", 0.3363, 0, 0.4416], ["Mo", "4i", 0.329, 0, 0.7693]], "relaxed_in": "r²SCAN", "starting_structure": "a calculated one from the Alexandria database"}, "values": {"sites": {"Ti": {"Vzz_1e21_V_per_m2": -1.24, "asymmetry": 0.69, "isotope": "49Ti", "quadrupole_coupling_size_MHz": 7.41, "highest_NQR_line_MHz": 1.51}, "V1": {"Vzz_1e21_V_per_m2": -0.85, "asymmetry": 0.66, "Vzz_axis": "at 89° to its shortest bond (to V)", "isotope": "51V", "quadrupole_coupling_size_MHz": 1.07, "highest_NQR_line_MHz": 0.219}, "V2": {"Vzz_1e21_V_per_m2": -0.49, "asymmetry": 0.85, "Vzz_axis": "towards a neighbouring V", "isotope": "51V", "quadrupole_coupling_size_MHz": 0.614, "highest_NQR_line_MHz": 0.121}, "V3": {"Vzz_1e21_V_per_m2": -0.63, "asymmetry": 0.34, "Vzz_axis": "at 45° to its shortest bond (to Mo)", "isotope": "51V", "quadrupole_coupling_size_MHz": 0.792, "highest_NQR_line_MHz": 0.168}, "Mo": {"Vzz_1e21_V_per_m2": 1.79, "asymmetry": 0.85, "isotope": "95Mo", "quadrupole_coupling_size_MHz": 0.955, "highest_NQR_line_MHz": 0.259}}}, "ground_state": {"method": "r²SCAN", "program": "dft", "energy_above_hull_meV_per_atom": 26, "magnetic_order": "antiferromagnetic", "kind_of_order_is_decided_in_this_method": false}, "notes_on_the_results": {"notes": ["By Löwdin's projections, V1's d orbitals hold 3.98 electrons, and dxy + dx²−y² − (dxz + dyz)/2 − dz² is −0.02, with z along the axis of Vzz; V2's d orbitals hold 3.95 electrons, and dxy + dx²−y² − (dxz + dyz)/2 − dz² is −0.01, with z along the axis of Vzz; V3's d orbitals hold 3.96 electrons, and dxy + dx²−y² − (dxz + dyz)/2 − dz² is −0.05, with z along the axis of Vzz. These counts move charge from anions to cations, so they compare only between sites with like neighbours, and to about 0.03 electron. A positive imbalance makes Vzz more positive, but uneven p orbitals, which aren't counted, often outweigh it.", "At Ti and Mo, a coarser mesh of k-points may change the gradient by up to a quarter, or by 0.04 × 10²¹ V/m² where it is small.", "Where the asymmetry is near 1, Vzz's sign and axis say little.", "The remaining notes are on the crystal's structure and ground state.", "The magnetic order is undecided, since the lowest states are too close to rank with confidence. DFT often gives a metal weak moments that the real one lacks, so this one's may not be real.", "In its magnetic order, a distortion strains the crystal by up to 0.3%, which is averaged out in the structure that is given."]}, "run_times": {"this_property": ["r²SCAN single point with electric field gradients, 2 runs (18 atoms, spin-polarised): 5.8 min (400 k-points) and 16 min (780 k-points) on 16 vCPUs.", "r²SCAN single point (18 atoms, 400 k-points, spin-polarised): 6.6 min on 16 vCPUs (AMD EPYC).", "Together these used 7.5 vCPU-hours."]}}